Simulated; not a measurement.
{"material": "amorphous As₃₆Ga₆Te₅₈", "nominal_atomic_percent": {"As": 36.0, "Ga": 6.0, "Te": 58.0}, "how_its_cells_were_made": "A learned potential (a NEP) cooled 6 melts of about 100 atoms (starting temperature 1200 K) at 0.7 K/ps, under 0.3 GPa, and another, PET-MAD, annealed them. VASP, in r²SCAN+rVV10 without spin, then relaxed each glass's atoms and volume at 0 K. The melts were cooled under a load, which was chosen to bring six trial glasses near their measured densities. So fast a quench leaves more disorder than a real glass has, and the composition may really crystallise or unmix.", "cell": "Number 3 of 6. One cell's values scatter about the glass's.", "atoms_in_the_cell": {"As": 36, "Ga": 6, "Te": 58}, "structure": {"method": "A learned potential's quench, last relaxed in r²SCAN+rVV10 by our DFT code.", "cubic_cell_side_angstrom": 14.927, "positions_angstrom": {"As": [[13.83, 4.48, 2.43], [13.37, 8.92, 8.72], [12.74, 12.64, 3.45], [2.57, 6.87, 10.89], [9.41, 6.68, 13.34], [6.99, 3.16, 9.61], [5.29, 12.51, 14.07], [0.79, 3.0, 1.72], [6.98, 6.71, 13.88], [2.69, 9.26, 3.22], [8.71, 12.15, 9.72], [8.64, 3.18, 7.7], [3.54, 14.15, 13.38], [1.95, 12.62, 12.21], [2.1, 9.75, 14.35], [3.93, 4.01, 12.81], [12.29, 12.0, 13.45], [13.82, 6.5, 8.47], [1.54, 4.75, 13.25], [9.55, 4.22, 13.83], [9.58, 9.15, 7.49], [10.16, 4.97, 2.29], [3.41, 10.6, 12.4], [7.39, 7.23, 1.43], [8.35, 5.65, 7.59], [13.21, 11.17, 11.32], [4.18, 12.07, 1.39], [6.82, 2.85, 5.99], [10.32, 14.23, 11.6], [8.59, 5.81, 5.15], [14.15, 14.62, 6.47], [9.05, 14.64, 9.48], [5.23, 3.3, 7.84], [10.91, 14.31, 3.36], [1.9, 5.72, 0.54], [1.45, 10.44, 5.03]], "Ga": [[6.57, 3.5, 1.55], [9.25, 12.71, 0.44], [6.5, 0.35, 1.86], [2.1, 3.55, 9.15], [3.61, 14.39, 4.67], [13.22, 3.24, 7.88]], "Te": [[9.03, 6.57, 10.68], [6.72, 0.6, 10.28], [11.25, 10.52, 2.94], [14.55, 7.25, 4.91], [12.73, 12.45, 6.08], [3.51, 7.52, 14.48], [4.39, 1.9, 1.34], [2.55, 9.41, 10.2], [2.33, 6.05, 8.42], [14.68, 0.63, 2.19], [0.52, 2.49, 14.09], [2.21, 13.65, 0.72], [7.1, 8.65, 10.51], [8.52, 8.47, 5.17], [10.01, 3.48, 11.37], [11.56, 5.22, 8.09], [9.21, 11.76, 7.18], [8.3, 1.95, 2.76], [11.13, 7.11, 1.25], [11.05, 5.0, 4.83], [0.35, 12.62, 8.12], [14.09, 6.34, 0.56], [5.97, 9.39, 1.42], [7.23, 14.28, 14.45], [14.88, 3.76, 5.9], [12.75, 1.22, 4.11], [3.54, 2.05, 4.02], [14.4, 9.5, 3.32], [11.78, 1.45, 11.89], [5.05, 5.93, 11.36], [6.03, 11.84, 9.92], [8.78, 11.76, 2.84], [11.61, 9.18, 10.64], [1.82, 2.03, 7.0], [6.09, 10.78, 7.32], [11.84, 3.25, 1.29], [14.92, 8.83, 13.15], [7.01, 3.55, 13.86], [11.2, 14.46, 0.75], [9.83, 11.04, 13.43], [5.71, 5.85, 7.47], [5.72, 5.67, 2.66], [4.52, 14.52, 7.12], [13.97, 5.9, 11.01], [1.52, 12.89, 3.95], [14.57, 3.29, 10.24], [6.98, 0.21, 6.07], [12.33, 13.31, 10.1], [5.64, 13.27, 3.31], [3.7, 9.42, 6.95], [2.6, 13.18, 9.71], [11.98, 8.93, 6.48], [12.07, 0.95, 7.6], [5.08, 9.24, 4.34], [13.19, 10.02, 0.04], [6.84, 9.3, 13.24], [2.22, 6.74, 3.99], [3.53, 2.25, 10.93]]}}, "density": {"method": "The volume that VASP's r²SCAN+rVV10 gave after the learned potential's quench.", "known_error": "It was about 4% under the measured density in 32 chalcogenide glasses and films.", "g_per_cm3": 5.25}, "thermal_conductivity": {"method": "Calculated by the harmonic theory of Allen and Feldman, in r²SCAN+rVV10 without spin, by our plane-wave PAW DFT code. That relaxed the cell's atoms again at its volume, to 0.003 eV/Å, and found its force constants by perturbation theory, at 420 eV and Γ. They were interpolated to 4×4×4 wavevectors. The long-ranged forces of the Born charges are left out in this cell, where the filled and empty levels at that k-point, which may be a defect's, lie within 0.5 eV, and the levels there are smeared by 0.05 eV. A mode's diffusivity sums its couplings to the others by the heat flux, and we gave that sum's delta function a Gaussian's standard deviation of 0.29 meV, which is four spacings of the lower half of the modes. The modes have Bose–Einstein statistics, and the structure is frozen at every temperature. Anharmonicity, the long free paths of sound waves, any electrons' heat and a film's interfaces are left out.", "known_error": "It usually reads low, and it failed its check on changes. For about 35 chalcogenide glasses and films at room temperature, it gave a median of about 0.75 of the measured value, and 0.6 to 1.15 for eight in ten. Most bulk selenides read about 0.7, as did Ge₂Sb₂Te₅, the best-measured film, while one laboratory's films and two Te-rich glasses mostly read high. It followed the changes among bulk Ge–Ga–Se glasses, but among like tellurides it did worse than assuming none. Other temperatures are unchecked, and many such glasses soften or crystallise below 600 K.", "cautions": ["Some of these results are doubtful; see the notes after them."], "at_300_k_w_per_m_k": 0.142, "along_x_y_and_z_at_300_k_w_per_m_k": [0.136, 0.15, 0.139], "by_temperature_w_per_m_k": {"100 K": 0.133, "150 K": 0.138, "200 K": 0.14, "250 K": 0.141, "300 K": 0.142, "400 K": 0.142, "500 K": 0.143, "600 K": 0.143}, "notes_on_the_results": {"cautions": ["In this cell, some interpolated modes away from Γ are imaginary, and are left out."]}}, "run_times": ["r²SCAN+rVV10 relaxation, perturbation theory and Allen–Feldman sums in our DFT code (100 atoms): 4,088 s on 16 vCPUs (AMD EPYC)."]}